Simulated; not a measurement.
{"material": "amorphous Si₄₈C₂₄B₁₇N₁₁ at 2.721 g/cm³", "nominal_atomic_percent": {"B": 17.0, "C": 24.0, "N": 11.0, "Si": 48.0}, "how_its_cells_were_made": "Learned potentials (NEPs) cooled 6 melts of about 100 atoms (starting temperature 3600 to 4000 K) at 7.8 to 33 K/ps, at the stated density. Of several coolings of each, the amorphous one of lowest energy was annealed by the learned potential PET-MAD. The amorphous ones were 6 from NEP89. VASP, in r²SCAN+rVV10 without spin, then relaxed each glass's atoms at 0 K. Springs hindered gas molecules from forming while it was hot. The density is an input. So fast a quench leaves far more dangling bonds than a real film has, and the composition may really crystallise or unmix.", "cell": "Number 5 of 6. One cell's values scatter about the glass's.", "atoms_in_the_cell": {"B": 17, "C": 24, "N": 11, "Si": 48}, "structure": {"method": "A learned potential's quench, last relaxed in r²SCAN+rVV10 by our DFT code.", "cubic_cell_side_angstrom": 10.641, "positions_angstrom": {"B": [[0.1, 0.29, 5.5], [7.66, 2.13, 2.18], [1.39, 7.12, 3.04], [4.34, 8.75, 9.31], [3.49, 10.12, 9.04], [9.59, 4.17, 6.54], [3.2, 3.56, 10.43], [0.47, 9.02, 8.79], [9.26, 7.07, 2.62], [1.09, 8.35, 5.17], [5.7, 4.36, 6.4], [3.29, 1.01, 9.47], [8.47, 0.77, 7.97], [10.38, 7.48, 8.51], [6.1, 3.93, 2.71], [4.96, 9.39, 3.78], [4.73, 4.53, 9.87]], "C": [[9.16, 2.42, 1.76], [9.57, 7.27, 7.2], [3.72, 1.67, 3.14], [0.13, 6.37, 9.57], [6.78, 2.69, 3.47], [8.88, 5.58, 2.67], [2.64, 0.56, 8.11], [4.17, 4.69, 0.69], [8.56, 4.52, 5.36], [2.23, 7.92, 4.06], [0.85, 9.25, 10.29], [8.54, 9.85, 8.09], [6.2, 3.79, 9.79], [3.7, 1.99, 10.57], [0.68, 1.47, 4.45], [5.31, 7.91, 4.04], [0.13, 7.57, 2.29], [6.51, 2.97, 6.72], [4.88, 3.8, 1.72], [8.36, 8.12, 3.24], [6.54, 1.3, 1.39], [10.48, 9.32, 5.06], [2.5, 7.29, 0.18], [8.93, 4.43, 7.98]], "N": [[2.95, 10.04, 1.56], [8.36, 1.79, 9.02], [0.12, 3.07, 9.85], [5.92, 10.45, 3.93], [8.83, 4.61, 0.09], [0.52, 4.33, 4.06], [10.23, 10.44, 2.19], [1.32, 1.84, 1.47], [3.65, 7.69, 6.5], [7.42, 8.93, 5.86], [0.66, 4.54, 1.4]], "Si": [[2.0, 7.93, 7.03], [4.11, 4.67, 5.13], [0.0, 1.45, 2.62], [7.65, 2.94, 5.15], [3.37, 1.38, 6.57], [2.67, 9.2, 0.07], [3.65, 3.53, 3.13], [6.97, 10.61, 5.34], [9.55, 1.88, 10.4], [7.22, 5.11, 0.11], [0.52, 3.2, 5.44], [1.32, 3.27, 0.43], [8.18, 6.16, 7.67], [5.36, 7.21, 2.28], [7.04, 5.58, 2.4], [2.5, 0.88, 4.42], [6.69, 10.5, 0.19], [1.16, 10.36, 7.36], [4.85, 7.64, 7.75], [3.8, 7.09, 4.85], [5.58, 1.29, 3.08], [9.18, 8.91, 6.47], [5.58, 8.47, 0.25], [10.22, 10.32, 0.43], [1.62, 4.83, 2.81], [2.57, 3.57, 6.5], [9.74, 5.33, 4.29], [1.96, 6.55, 9.13], [2.97, 4.49, 8.61], [9.89, 9.09, 3.24], [0.61, 7.49, 0.46], [5.2, 5.39, 8.02], [3.0, 9.56, 3.31], [0.17, 6.33, 6.17], [5.48, 0.01, 8.87], [2.92, 1.16, 1.51], [9.97, 4.64, 9.46], [6.8, 8.97, 7.63], [5.66, 1.27, 6.83], [8.49, 9.29, 9.95], [7.11, 7.71, 4.52], [8.89, 1.17, 5.96], [3.42, 6.24, 1.36], [7.12, 5.68, 5.71], [7.5, 3.22, 8.35], [9.58, 4.27, 1.6], [5.45, 2.49, 0.46], [7.27, 7.24, 9.66]]}}, "density": {"method": "It's an input.", "g_per_cm3": 2.72}, "pressure": {"method": "The static pressure at that density, in r²SCAN+rVV10 by our DFT code.", "known_error": "It was within 1.5 GPa of VASP's in 19 films. It depends on the quench, and isn't a prediction of a deposited film's stress.", "gpa": -0.6}, "thermal_conductivity": {"method": "Calculated by the harmonic theory of Allen and Feldman, in r²SCAN+rVV10 without spin, by our plane-wave PAW DFT code. That relaxed the cell's atoms again at its volume, to 0.003 eV/Å, and found its force constants by perturbation theory, at 500 eV and the k-point (¼, ¼, ¼). They were interpolated to 4×4×4 wavevectors. The long-ranged forces of the Born charges are left out in this cell, where the filled and empty levels at that k-point, which may be a defect's, lie within 0.5 eV, and the levels there are smeared by 0.05 eV. A mode's diffusivity sums its couplings to the others by the heat flux, and we gave that sum's delta function a Gaussian's standard deviation of 1.6 meV, which is four spacings of the lower half of the modes. The modes have Bose–Einstein statistics, and the structure is frozen at every temperature. Anharmonicity, the long free paths of sound waves, any electrons' heat and a film's interfaces are left out.", "known_error": "It failed its check, and can read far too low. For 17 films of silicon nitride, silicon and carbon at room temperature, it gave a median 0.7 of the measured value, and 0.4 to 1.0 for eight in ten. It told them apart no better than one constant does. Hydrogenated silicon came out at a third of the measured value, and a bulk diamond-like carbon at under a tenth. Three carbon films read 0.8 to 1.5 at room temperature, and 0.4 to 0.9 at 100 K.", "cautions": ["Some of these results are doubtful; see the notes after them."], "at_300_k_w_per_m_k": 1.09, "along_x_y_and_z_at_300_k_w_per_m_k": [1.04, 1.13, 1.11], "by_temperature_w_per_m_k": {"100 K": 0.488, "150 K": 0.738, "200 K": 0.905, "250 K": 1.02, "300 K": 1.09, "400 K": 1.18, "500 K": 1.23, "600 K": 1.26}, "notes_on_the_results": {"cautions": ["In this cell, halving or doubling the Gaussian changes the value at 100 K by 18%."]}}, "run_times": ["r²SCAN+rVV10 relaxation, perturbation theory and Allen–Feldman sums in our DFT code (100 atoms): 476 s on 16 vCPUs (AMD EPYC)."]}